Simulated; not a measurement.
{"formula": "CuGaTeSe", "space_group": "Cc", "property": "point defect", "of": {"defect": "interstitial H"}, "method": {"name": "HSE06 supercell at one k-point, with the atoms held where r²SCAN+rVV10 left them after a search in PBEsol, and corrected for its size", "program": "VASP 6.6.1, with our DFT code for the band gap and the permittivities, and pydefect 0.10.1 for the correction", "known_error": "Hydrogen's levels were 0.09 eV from measured ones on average in eight semiconductors."}, "notes": ["Charges from +1 to −1 were calculated, in a supercell of 48 atoms whose images lie 10.8 Å apart. There, at one mean-value k-point, away from Γ, VASP relaxed twelve defect structures with PBEsol, and then, with r²SCAN+rVV10, the best at each charge that the defect held. A relaxation stops, often at its first step in the second functional, once it is predicted to gain under 4 meV more in the first or 8 meV in the second, and that gain is counted. One that runs out of steps may have up to 50 meV left. The size correction (after Kumagai and Oba) uses a static permittivity of 12.4 to 13.5 by axis.", "Only its likeliest places were calculated, so a lower one may have been missed. Only the nearest neighbours are listed, so longer bonds may be left out.", "The remaining notes are on the crystal's structure and ground state.", "r²SCAN+rVV10 puts Cu's and Ag's filled d levels too high, so such a compound's gap is typically 0.6 to 1.1 eV too narrow, and can close."], "structure": {"cell": {"a": 8.189, "b": 8.187, "c": 7.026, "beta": 125.01}, "sites": [["Cu", "4a", 0, 0.138, 0], ["Ga", "4a", 0.0242, 0.3854, 0.4995], ["Te", "4a", 0.1337, 0.1195, 0.7503], ["Se", "4a", 0.1417, 0.3725, 0.2492]], "relaxed_in": "r²SCAN+rVV10", "starting_structure": "a calculated one from the Open Quantum Materials Database"}, "values": {"host_band_gap_eV": 1.36, "stable_charges": [1, -1], "transition_levels": [{"charges": "+1/-1", "above_valence_band_eV": 0.69, "below_conduction_band_eV": 0.67}]}, "ground_state": {"method": "r²SCAN+rVV10", "program": "our DFT code", "energy_above_hull_meV_per_atom": 14, "magnetic_order": "none"}, "notes_on_the_results": {"notes": ["VASP then ran HSE06 on three of the defect's structures and on the perfect cell, with the atoms held. Those are the states that were stable in r²SCAN or might become so, and the hybrid hasn't tested any other charge. The valence-band top is the perfect cell's highest level, moved by r²SCAN's step from its k-point to the true top, and the gap of 1.4 eV is HSE06's by our DFT code. These values leave out spin–orbit coupling, which narrows the ground state's gap by 0.08 eV.", "As the Fermi level rises through the gap, the defect's charge goes from +1 to −1. (+1/−1) lies 0.69 eV above the valence-band top and 0.67 eV below the conduction-band bottom. It takes more than one electron at once (negative U), and there the charge 0 lies 0.27 eV higher.", "Counting from the valence-band top, the study from r²SCAN+rVV10's energies, in the same gap, has (+1/−1) at 0.66 eV.", "At a charge of +1, it has 1 Se at 1.56 Å and 1 Cu at 1.78 Å. At a charge of −1, it has 1 Ga at 1.60 Å and 1 Cu at 1.80 Å."]}, "run_times": {"this_property": ["Our DFT code, r²SCAN single point, 2 runs (8 atoms): 7 s (60 k-points) and 16 s (200 k-points) on 4 vCPUs (AMD EPYC).", "Our DFT code, r²SCAN single point with band energies (8 atoms, 128 k-points, bands at 172 k-points): 19 s on 16 vCPUs (AMD EPYC).", "Our DFT code, r²SCAN single point with band energies (8 atoms, 128 k-points, bands at 5 k-points): 12 s on 4 vCPUs (AMD EPYC).", "Our DFT code, HSE06 single point with band energies (8 atoms, 75 k-points, bands at 2 k-points): 2.0 min on 16 vCPUs (AMD EPYC).", "Our DFT code, r²SCAN single point with band energies (8 atoms, 100 k-points, bands at 4 k-points): 14 s on 4 vCPUs (AMD EPYC).", "Our DFT code, r²SCAN DFPT Γ-point phonons, permittivity and Born charges with their ground state (8 atoms, 200 k-points, further k-points of its own for the field's response): 4.8 min on 16 vCPUs (AMD EPYC).", "pydefect, finite-size charge corrections, 14 runs: 1 to 3 s each on 4 vCPUs, summing to 30 s.", "Its runs, timed or not, include those on the perfect crystal, and the semilocal search for the defect's structures."]}}